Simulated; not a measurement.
{"formula": "Sr2Ga2Ge3", "space_group": "Cmcm", "property": "electric field gradients and quadrupole couplings", "method": {"name": "r²SCAN", "program": "dft", "known_error": "In our tests on 74 crystals, 83 quadrupole couplings of various elements lay typically 10% from the measured ones, and within 25% four times in five, though small ones can be far off."}, "notes": ["The gradients are for atoms at rest. Vzz is the tensor's principal value of largest size. A coupling is the size of eQVzz/h, for the isotope's tabulated quadrupole moment Q (Stone, IAEA, INDC(NDS)-0833, 2021). A site's number counts its element's sites in the structure's order."], "caution": "Some of these results are doubtful; see the notes after them.", "structure": {"cell": {"a": 4.805, "b": 19.264, "c": 7.197}, "sites": [["Sr", "4c", 0, 0.0499, 0.25], ["Sr", "4c", 0, 0.8438, 0.25], ["Ga", "8f", 0, 0.3116, 0.5581], ["Ge", "4c", 0, 0.2203, 0.25], ["Ge", "8f", 0, 0.4394, 0.0731]], "relaxed_in": "r²SCAN", "starting_structure": "a calculated one from the Alexandria database"}, "values": {"sites": {"Sr1": {"Vzz_1e21_V_per_m2": -1.72, "asymmetry": 0.24, "isotope": "87Sr", "quadrupole_coupling_size_MHz": 12.6, "highest_NQR_line_MHz": 2.1}, "Sr2": {"Vzz_1e21_V_per_m2": 1.43, "asymmetry": 0.11, "isotope": "87Sr", "quadrupole_coupling_size_MHz": 10.6, "highest_NQR_line_MHz": 1.76}, "Ga": {"Vzz_1e21_V_per_m2": -2.71, "asymmetry": 0.18, "Vzz_axis": "at 32° to its shortest bond (to Ge)", "isotope": "69Ga", "quadrupole_coupling_size_MHz": 11.2, "highest_NQR_line_MHz": 5.63}, "Ge1": {"Vzz_1e21_V_per_m2": -9.1, "asymmetry": 0.59, "isotope": "73Ge", "quadrupole_coupling_size_MHz": 43.1, "highest_NQR_line_MHz": 6.98}, "Ge2": {"Vzz_1e21_V_per_m2": -12.3, "asymmetry": 0.2, "isotope": "73Ge", "quadrupole_coupling_size_MHz": 58.2, "highest_NQR_line_MHz": 9.68}}}, "ground_state": {"method": "r²SCAN", "program": "dft", "energy_above_hull_meV_per_atom": 132, "magnetic_order": "none"}, "notes_on_the_results": {"notes": ["By Löwdin's projections, Ga's p orbital along the axis of Vzz holds 0.66 electrons, and the two across it 0.61 each on average. These counts move charge from anions to cations, so they compare only between sites with like neighbours, and to about 0.03 electron. In our tests an imbalance of under 0.2 electron followed the gradient poorly.", "At Sr1, Sr2, Ge1 and Ge2, a coarser mesh of k-points may change the gradient by up to a quarter, or by 0.04 × 10²¹ V/m² where it is small."]}, "run_times": {"this_property": ["r²SCAN single point with electric field gradients, 2 runs (14 atoms): 21 s (288 k-points) and 32 s (756 k-points) on 16 vCPUs (Intel Xeon).", "r²SCAN single point (14 atoms, 288 k-points): 29 s on 16 vCPUs (Intel Xeon).", "Together these used 22 vCPU-minutes."]}}